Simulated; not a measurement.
{"formula": "AgGe2SbTe4", "space_group": "Fmm2", "property": "Mössbauer parameters", "of": {"nucleus": "121Sb"}, "method": {"name": "r²SCAN+rVV10", "program": "dft", "known_error": "In our tests its isomer shifts missed 16 measured ones by 0.5 mm/s on average, and its quadrupole couplings missed 83 measured ones of various elements, three of them Sb's, by 10% in the median."}, "notes": ["The parameters are for atoms at rest. Velocities are for the γ ray of 37.13 keV. The coupling is eQVzz, for the ground level's tabulated quadrupole moment Q of −543 mb (Stone, IAEA, INDC(NDS)-0833, 2021).", "The isomer shift is against InSb, from the density at the nucleus by a straight line that is fitted to the measured shifts of 16 sites. In our tests that line put InSb itself at +0.47 mm/s, and not at zero. How well it ranks similar crystals hasn't been tested.", "Spin–orbit coupling is left out, which can move the gradients at and beside Sb and Te. In our tests it moved some heavy elements' by next to nothing, and Bi's in Bi₂Se₃ by over half.", "The remaining notes are on the crystal's structure and ground state.", "r²SCAN+rVV10 puts Cu's and Ag's filled d levels too high, so such a compound's gap is typically 0.6 to 1.1 eV too narrow, and can close."], "structure": {"cell": {"a": 8.433, "b": 12.033, "c": 8.742}, "sites": [["Ag", "4a", 0, 0, 0], ["Ge", "8b", 0.25, 0.25, 0.2328], ["Sb", "4a", 0, 0, 0.4901], ["Te", "8c", 0, 0.2452, 0.9448], ["Te", "8d", 0.2439, 0, 0.715]], "relaxed_in": "r²SCAN+rVV10", "starting_structure": "a calculated one from the Alexandria database"}, "values": {"sites": {"Sb": {"isomer_shift_mm_per_s": -4.83, "quadrupole_coupling_mm_per_s": 2.25, "Vzz_1e21_V_per_m2": -5.14, "asymmetry": 0.75, "Vzz_axis": "along c"}}}, "ground_state": {"method": "r²SCAN+rVV10", "program": "dft", "energy_above_hull_meV_per_atom": 40, "magnetic_order": "none"}, "notes_on_the_results": {"notes": ["By Löwdin's projections, Sb's valence shell holds 1.87 s and 2.84 p electrons, of which the p orbital along the axis of Vzz holds 0.97 electrons, and the two across it 0.93 each on average. These counts move charge from anions to cations, so they compare only between sites with like neighbours, and to about 0.03 electron. In our tests an imbalance of under 0.2 electron followed the gradient poorly. In a few test crystals an s electron was worth about −19 mm/s of shift, and a p electron +1."]}, "run_times": {"this_property": ["r²SCAN+rVV10 single point with electric field gradients, 2 runs (8 atoms): 22 s (864 k-points) and 36 s (2,025 k-points) on 16 vCPUs (AMD EPYC).", "r²SCAN+rVV10 single point (8 atoms, 400 k-points): 59 s on 4 vCPUs (AMD EPYC).", "Together these used 19 vCPU-minutes."]}}